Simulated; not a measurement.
{"formula": "Rb5AsS4F2", "space_group": "Amm2", "property": "band gap", "method": {"name": "HSE06, without phonons or spin–orbit coupling, but for the values that name the coupling", "program": "dft", "known_error": "In our tests on 150 semiconductors to which it gave 1 to 4 eV, HSE06 missed the measured gap by 0.3 eV on average, and was up to about 1 eV too narrow in ionic ones."}, "notes": ["Coordinates of k are in the reciprocal axes of the conventional cell."], "structure": {"cell": {"a": 8.505, "b": 11.821, "c": 7.351}, "sites": [["Rb", "2a", 0, 0, 0], ["Rb", "8f", 0.2268, 0.2034, 0.3913], ["As", "2b", 0.5, 0, 0.8922], ["S", "4c", 0.2914, 0, 0.72], ["S", "4e", 0.5, 0.1457, 0.0713], ["F", "4d", 0, 0.2101, 0.1285]], "relaxed_in": "r²SCAN+rVV10", "starting_structure": "a calculated one from the Alexandria database"}, "values": {"band_gap_eV": 3.21, "gap_type": "direct", "valence_top_at": "zone-boundary point k = (0, 1, 0)", "conduction_bottom_at": "zone-boundary point k = (0, 1, 0)", "least_direct_gap_eV": 3.21, "band_gap_with_spin_orbit_eV": 3.21}, "ground_state": {"method": "r²SCAN+rVV10", "program": "dft", "energy_above_hull_meV_per_atom": 79, "band_gap_eV": 2.35, "magnetic_order": "none"}, "notes_on_the_results": {"notes": ["The valence bands are as high at the zone-boundary point k = (0.5, 1, 0), to within 0.01 eV.", "Spin–orbit coupling doesn't change the gap in r²SCAN on this structure, and so is taken not to change HSE06's."]}, "run_times": {"this_property": ["HSE06 single point with band energies (12 atoms, 36 k-points, bands at 3 k-points): 24 s on 16 vCPUs (Intel Xeon).", "r²SCAN single point, 2 runs (12 atoms): 18 s (36 k-points) and 40 s (128 k-points) on 4 vCPUs (Intel Xeon).", "r²SCAN single point with band energies, 2 runs (12 atoms, 36 k-points): 18 s (bands at 8 k-points) and 41 s (bands at 44 k-points) on 4 vCPUs (Intel Xeon).", "r²SCAN+SOC single point with band energies (12 atoms, 36 k-points, with a search for the band edges over many further k-points): 69 s on 16 vCPUs (Intel Xeon).", "Together these used 33 vCPU-minutes.", "Of these, the runs added for a study of the band edges with spin–orbit coupling (methods run: r²SCAN, r²SCAN+SOC) used 26 vCPU-minutes.", "A calculation may also rest on runs that weren't added for it."]}}